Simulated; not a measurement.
{"formula": "CsAuI3", "space_group": "I4/mmm", "property": "relaxed structure and ground state", "method": {"name": "r²SCAN", "program": "ABINIT 10.8.3", "in_general": "The crystal is relaxed with density functional theory in ABINIT, a plane-wave PAW code, using r²SCAN, a meta-GGA functional, with spin. DFT starts from a learned potential's guess (PET-MAD or PET-OMat) where that lies near the starting structure, and from the starting structure too where the guess goes far. A few collinear magnetic orders are tried wherever a moment survives, and the relaxation keeps the starting symmetry unless such an order lowers it. All this is at 0 K, for perfectly ordered crystals, without zero-point energy, spin–orbit coupling, a Hubbard U or long-range dispersion forces. ABINIT's PAW files are the JTH set, which was made with PBE.", "caveats": ["Spin–orbit coupling, which is left out, may narrow this gap. In our tests on 207 iodides, pooled over methods from PBE and r²SCAN to hybrids and G₀W₀, it took 0.2 eV off the gap in the median, and up to 0.5."]}, "structure": {"cell": {"a": 8.346, "c": 12.257}, "sites": [["Cs", "4d", 0, 0.5, 0.25], ["Au", "2a", 0, 0, 0], ["Au", "2b", 0, 0, 0.5], ["I", "4e", 0, 0, 0.2146], ["I", "8h", 0.2712, 0.2712, 0]], "relaxed_in": "r²SCAN", "starting_structure": "a measured one from the Crystallography Open Database", "before_relaxation": {"space_group": "I4/mmm", "cell": {"a": 8.284, "c": 12.092}, "sites": [["Cs", "4d", 0, 0.5, 0.25], ["Au", "2a", 0, 0, 0], ["Au", "2b", 0, 0, 0.5], ["I", "4e", 0, 0, 0.2139], ["I", "8h", 0.2742, 0.2742, 0]]}}, "values": {"volume_Å3_per_atom": 42.69, "density_g_per_cm3": 5.53, "formation_energy_eV_per_atom": -0.831, "band_gap_eV": 0.66, "least_direct_gap_eV": 0.68, "magnetic_order": "none"}, "measured": ["Measured at 297 K: a = 8.284 Å and c = 12.092 Å (Matsushita et al., Acta Crystallographica C, 1997; COD 2006239). The relaxed volume is 2.9% larger. In the measured cell, the relaxed fractional coordinates put every atom within 0.04 Å of its measured place."], "notes_on_the_results": {"notes": ["Relaxed CsAuI₃: space group I4/mmm, 10 atoms in the primitive cell, 42.69 Å³ per atom, 5.53 g/cm³", "Neighbours: Cs has 12 I (4 at 4.20 and 8 at 4.26 Å) [CsI₁₂ cuboctahedron]. Au1 has 6 I (2 at 2.63 and 4 at 3.20 Å, the nearest two 180° apart). Au2 has 6 I (4 at 2.70 and 2 at 3.50 Å) [AuI₄ square]. I1 has 2 Au at 2.63 and 3.50 Å (180° apart) and 4 Cs at 4.20 Å. I2 has 2 Au at 2.70 and 3.20 Å (180° apart) and 4 Cs at 4.26 Å.", "Formation energy: −0.831 eV per atom, from bcc Cs (space group Im-3m), fcc Au (space group Fm-3m) and solid I₂ (space group Cmce).", "Magnetism: no moments survive from a start with parallel spins.", "Band gap (r²SCAN): 0.66 eV, indirect, from a point near k = (0.43, 0, 0.05) to a point near k = (0.49, 0, 0.08). At their nearest, the two edges' k-points lie 0.05 Å⁻¹ apart. The least direct gap is 0.68 eV, at a point near k = (0.46, 0, 0.08). Spin–orbit coupling, which is left out, may narrow this gap. In our tests on 207 iodides, pooled over methods from PBE and r²SCAN to hybrids and G₀W₀, it took 0.2 eV off the gap in the median, and up to 0.5. Here k is in the reciprocal axes of the conventional cell."]}, "run_times": {"this_calculation": ["ABINIT, r²SCAN single point (10 atoms, 16 k-points, spin-polarised, light settings): 4.3 min on 16 vCPUs (AMD EPYC).", "The learned potential PET-OMat, finite-difference Hessian to precondition DFT's relaxation, 2 runs (10 atoms): 8 s each on 4 vCPUs (Intel Xeon).", "ABINIT, r²SCAN relaxation, 2 runs (10 atoms): 8.4 min (3×3×3 k-mesh, 4 steps) and 17 min (75 k-points, 3 steps) on 16 vCPUs (AMD EPYC).", "ABINIT, r²SCAN single point with band energies (10 atoms, 75 k-points, bands at 105 k-points): 13 min on 16 vCPUs (AMD EPYC).", "Together these used 12 vCPU-hours."]}}